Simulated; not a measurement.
{"formula": "V5Si3N", "space_group": "P6_3/mcm", "property": "Bader charges", "method": {"name": "r²SCAN, with Bader's analysis of the density", "program": "our DFT code", "known_error": "In our tests on over 100 crystals, our DFT code's and VASP's mean charges of an element differed by 0.01 e in the median, and by about 0.3 e at most, in perchlorates, where our DFT code's match a calculation with all the electrons."}, "notes": ["Sites are numbered by element in the order of the structure's list, and are given only where an element's atoms differ by 0.05 e or more.", "A Bader charge is not an oxidation state: in a salt it's usually smaller, and in an alloy it also counts how the atoms share the space.", "Our own script averages the atoms' charges, and gives any maximum of the density on a bond between two like atoms of a non-metal or metalloid to those atoms.", "Electrons between the atoms, as in an electride, count as an atom's unless the density has a maximum there."], "structure": {"cell": {"a": 7.052, "c": 4.929}, "sites": [["V", "4d", "1/3", "2/3", 0], ["V", "6g", 0.2279, 0, 0.25], ["Si", "6g", 0.5902, 0, 0.25], ["N", "2b", 0, 0, 0]], "relaxed_in": "r²SCAN", "starting_structure": "a calculated one from the Materials Project"}, "values": {"mean_charges_e": {"V": 1.02, "Si": -1.18, "N": -1.58}, "charges_of_unlike_sites_e": {"V1": 0.78, "V2": 1.18}, "mean_basin_volumes_Å3": {"V": 9.5, "Si": 16.5, "N": 9.0}}, "ground_state": {"method": "r²SCAN", "program": "our DFT code", "energy_above_hull_meV_per_atom": 33, "magnetic_order": "none"}, "run_times": {"this_property": ["Our DFT code, r²SCAN single point with Bader charges (18 atoms, 490 k-points): 40 s on 4 vCPUs (AMD EPYC)."]}}